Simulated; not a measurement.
{"molecule": "Ta(SiH3)Cl4", "what": "The cross section and rate for the ionisation of tetrachloro(silyl)tantalum by electrons, with its polarisability, in the gas", "formula": "H3Cl4SiTa", "ligands": {"SiH3": "silyl"}, "about": "Each species is calculated as one molecule in vacuum, in its lowest form found. Molecules are chosen to fill series, and some have never been made.", "series": ["The ions of TaCl4X, in the gas"], "method": {"structure": "The lowest form found of the neutral, a singlet, from starts that the learned potential OrbMol-v2 proposed. It was relaxed in ωB97X-D3(BJ), in PySCF.", "cross_section": "The binary-encounter-Bethe (BEB) model of Kim and Rudd (Phys. Rev. A 50, 3954), a formula with no fitted constant, on the binding and kinetic energies of Hartree–Fock orbitals from PySCF 2.15.1. Those are in def2-TZVP. The level with the largest share (96%) of the orbital that ωB97X-D3(BJ)'s ion lacks is moved to ωB97M-V's vertical ionisation energy, as is any that lies above that, and the others keep Hartree–Fock's energies, which are often too deep. The rates depend strongly on those levels, so they're rougher than the peak. It's the total over all the ions that a collision gives, but leaves out excitation followed by autoionisation. Orbitals of like energies are listed together. Atoms beyond Ne have that basis uncontracted, and SBKJC core potentials, after Huo and Kim (Chem. Phys. Lett. 319, 576). Ionisation from those cores is left out.", "on_G₀W₀'s_levels": "The same sum, on ωB97X-D3(BJ)'s orbitals in that basis, with their binding energies from PySCF's G₀W₀ (density-fitted, by analytic continuation), and with no level moved. Each estimates a band of the photoelectron spectrum, without spin–orbit coupling, though beyond about 20 eV a real band often breaks up into satellites. Levels that DFT puts deeper than 40 eV only keep DFT's energies, and are marked so. A level's make-up is Löwdin's, in the free atoms' orbitals.", "dipole_and_polarisability": "ωB97M-V without its VV10 term, in PySCF, with all electrons in x2c-TZVPPall and diffuse functions. The polarisability is the electronic part alone, from the dipole in small static fields."}, "checks_against_measurements": ["On 1 measured peak cross section of a transition metal's compound, BEB on Hartree–Fock's levels is off by 0.30 Å² (2.0%), but that is too few to judge. BEB on G₀W₀'s levels is off by 9.7%.", "The rates, and the cross sections away from the peak, aren't checked.", "On 23 measured first photoelectron bands of transition metals' compounds (mostly closed shells), G₀W₀ is off by a mean of 0.25 eV (2.6%) and at most 0.7 eV, which passes the limit of 5% that was set beforehand. Their deeper levels aren't checked.", "On 16 measured polarisabilities (of hydrides, halides, three metallocenes and OsO4), ωB97M-V is off by a mean of 0.31 Å³ (3.6%), which passes the limit of 6% that was set beforehand, as do its trends. It had no case like this one, so this counts as unchecked."], "vertical_ionisation_energy_eV": {"ωB97M-V": 9.61, "PBE0-D3(BJ)": 9.4, "r²SCAN-D4": 9.27, "B2GP-PLYP-D3(BJ)": 9.48, "CCSD(T)": 9.58}, "Hartree–Fock_orbitals_[binding_eV,kinetic_eV,electrons]": [[10.5, 25.3, 2, "moved to the ionisation energy"], [12.5, 24.0, 4], [12.9, 23.6, 2], [13.3, 21.6, 2], [13.4, 18.6, 2], [13.6, 21.6, 2], [14.2, 20.6, 4], [14.3, 24.0, 2], [14.8, 18.8, 2], [15.0, 26.7, 2], [15.1, 20.9, 2], [15.7, 27.0, 2], [16.2, 23.3, 2], [20.0, 9.4, 2], [29.9, 16.1, 6], [30.6, 14.6, 2], [52.9, 46.4, 6], [91.9, 36.1, 2]], "BEB_cross_section_Å²": {"10 eV": 0.0631, "12 eV": 0.405, "15 eV": 2.03, "20 eV": 7.1, "30 eV": 13.8, "50 eV": 18.9, "70 eV": 19.7, "100 eV": 18.9, "200 eV": 14.7, "500 eV": 8.43, "1000 eV": 5.06}, "its_peak": {"eV": 70, "Å²": 19.7}, "BEB_rate_coefficient_for_Maxwellian_electrons_m³_per_s": {"kT = 2 eV": {"value": 3.4e-16, "with_the_methods'_highest_and_lowest_ionisation_energies": [3.4e-16, 3.8e-16]}, "kT = 3 eV": {"value": 3.2e-15, "with_the_methods'_highest_and_lowest_ionisation_energies": [3.2e-15, 3.4e-15]}, "kT = 5 eV": {"value": 2.4e-14, "with_the_methods'_highest_and_lowest_ionisation_energies": [2.4e-14, 2.5e-14]}, "kT = 10 eV": {"value": 1.3e-13, "with_the_methods'_highest_and_lowest_ionisation_energies": [1.3e-13, 1.4e-13]}}, "on_G₀W₀'s_levels": {"G₀W₀_levels_[binding_eV,kinetic_eV,electrons,make-up]": [[9.7, 25.4, 2, "31% Cl 3p, 28% Si 3p"], [11.6, 24.3, 4, "84% Cl 3p"], [11.9, 23.7, 2, "90% Cl 3p"], [12.4, 21.7, 4, "63% Cl 3p"], [12.5, 18.7, 2, "43% Cl 3p, 35% H 1s"], [13.1, 21.1, 4, "75% Cl 3p"], [13.1, 24.1, 2, "93% Cl 3p"], [13.8, 20.5, 4, "66% Cl 3p, 21% Ta 5d"], [13.8, 27.0, 2, "77% Cl 3p"], [14.3, 27.6, 2, "71% Cl 3p, 22% Ta 5d"], [14.8, 23.4, 2, "78% Cl 3p"], [18.0, 9.3, 2, "51% Si 3s, 39% H 1s"], [25.0, 16.1, 6, "91% Cl 3s"], [25.6, 14.7, 2, "82% Cl 3s"], [47.7, 46.4, 6, "98% Ta 5p", "DFT's"], [82.2, 36.6, 2, "97% Ta 5s", "DFT's"]], "BEB_cross_section_Å²": {"10 eV": 0.053, "12 eV": 0.47, "15 eV": 3.39, "20 eV": 9.34, "30 eV": 16.8, "50 eV": 22.1, "70 eV": 22.7, "100 eV": 21.6, "200 eV": 16.5, "500 eV": 9.36, "1000 eV": 5.6}, "its_peak": {"eV": 66, "Å²": 22.8}, "BEB_rate_coefficient_for_Maxwellian_electrons_m³_per_s": {"kT = 2 eV": 4.8e-16, "kT = 3 eV": 4.5e-15, "kT = 5 eV": 3.2e-14, "kT = 10 eV": 1.7e-13}, "agreement": "Its first level, at 9.67 eV, is 1% above ωB97M-V's vertical ionisation energy. Its peak is 15% above that on Hartree–Fock's levels, and its rate at kT = 3 eV is 39% above theirs."}, "in_ωB97M-V": {"dipole_moment_D": 0.39, "mean_polarisability_Å³": 19.7}, "atoms_in_ωB97X-D3(BJ)_Å": "Ta 0.000 0.000 0.000; Si -0.357 -0.071 -2.578; H -1.521 -0.876 -3.011; H -0.427 1.270 -3.202; H 0.895 -0.749 -3.014; Cl -1.173 -1.968 -0.190; Cl 1.862 -1.028 0.812; Cl 1.157 1.878 -0.654; Cl -1.571 1.097 1.203", "run_times": ["ωB97X-D3(BJ) relaxations of a neutral species, with its vibrations, and its single points in four functionals and with spin–orbit coupling, and its ions at that structure, its Hartree–Fock orbitals and its dipole in small fields, in PySCF (9 atoms): 1,113 s on 8 vCPUs (Intel Xeon).", "ωB97X-D3(BJ) single points of a neutral and its cation, with the neutral's Hartree–Fock orbitals and G0W0 levels, in PySCF (9 atoms): 141 s on 8 vCPUs (AMD EPYC)."]}